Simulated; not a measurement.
{"formula": "TiTa3Mn8", "space_group": "P3m1", "property": "electric field gradients and quadrupole couplings", "method": {"name": "r²SCAN", "program": "dft", "known_error": "In our tests on 74 crystals, none a known magnet or with a U, 83 quadrupole couplings lay typically 10% from the measured ones, but small ones can be far off, and in four salts with nearly degenerate d orbitals Fe's Mössbauer splittings were mostly 1.6 to 3 times too large."}, "notes": ["The gradients are for atoms at rest. Vzz is the tensor's principal value of largest size. A coupling is the size of eQVzz/h, for the isotope's tabulated quadrupole moment Q (Stone, IAEA, INDC(NDS)-0833, 2021). A site's number counts its element's sites in the structure's order.", "Spin–orbit coupling is left out, which can move the gradients at and beside Ta. In our tests it moved some heavy elements' by next to nothing, and Bi's in Bi₂Se₃ by over half.", "The remaining notes are on the crystal's structure and ground state.", "A non-collinear magnetic order, of which none was calculated, may be lower.", "r²SCAN can give a metal moments that are too large, or that the real one lacks, and can choose the wrong order."], "caution": "Some of these results are doubtful; see the notes after them.", "values": {"sites": {"Ti": {"Vzz_1e21_V_per_m2": -1.37, "asymmetry": 0.48, "isotope": "49Ti", "quadrupole_coupling_size_MHz": 8.16, "highest_NQR_line_MHz": 1.71}, "Ta1": {"Vzz_1e21_V_per_m2": 5.2, "asymmetry": 0.91, "isotope": "181Ta", "quadrupole_coupling_size_MHz": 398, "highest_NQR_line_MHz": 77.7}, "Ta2": {"Vzz_1e21_V_per_m2": -8.26, "asymmetry": 0.84, "isotope": "181Ta", "quadrupole_coupling_size_MHz": 633, "highest_NQR_line_MHz": 125}, "Ta3": {"Vzz_1e21_V_per_m2": -11.9, "asymmetry": 0.29, "isotope": "181Ta", "quadrupole_coupling_size_MHz": 909, "highest_NQR_line_MHz": 193}, "Mn1": {"Vzz_1e21_V_per_m2": -3.04, "asymmetry": 0.45, "Vzz_axis": "along c", "isotope": "55Mn", "quadrupole_coupling_size_MHz": 24.3, "highest_NQR_line_MHz": 7.01}, "Mn2": {"Vzz_1e21_V_per_m2": -3.2, "asymmetry": 0.32, "Vzz_axis": "along c", "isotope": "55Mn", "quadrupole_coupling_size_MHz": 25.5, "highest_NQR_line_MHz": 7.5}, "Mn3": {"Vzz_1e21_V_per_m2": -1.09, "asymmetry": 0.95, "isotope": "55Mn", "quadrupole_coupling_size_MHz": 8.66, "highest_NQR_line_MHz": 2.31}, "Mn4": {"Vzz_1e21_V_per_m2": -0.99, "asymmetry": 0.52, "isotope": "55Mn", "quadrupole_coupling_size_MHz": 7.87, "highest_NQR_line_MHz": 2.25}}}, "structure": {"cell": {"a": 4.969, "c": 7.961}, "sites": [["Ti", "1a", 0, 0, 0], ["Ta", "1a", 0, 0, 0.363], ["Ta", "1b", "1/3", "2/3", 0.5], ["Ta", "1b", "1/3", "2/3", 0.8618], ["Mn", "1c", "2/3", "1/3", 0.4313], ["Mn", "1c", "2/3", "1/3", 0.9321], ["Mn", "3d", 0.4949, 0.5051, 0.1804], ["Mn", "3d", 0.8381, 0.1619, 0.6823]], "relaxed_in": "r²SCAN", "starting_structure": "a guess, made by putting other elements into another crystal's structure, and relaxing or resizing it with learned potentials"}, "ground_state": {"method": "r²SCAN", "program": "dft", "energy_above_hull_meV_per_atom": 3, "magnetic_order": "antiferromagnetic"}, "notes_on_the_results": {"notes": ["By Löwdin's projections, Mn1's d orbitals hold 5.73 electrons, and dxy + dx²−y² − (dxz + dyz)/2 − dz² is −0.08, with z along the axis of Vzz; Mn2's d orbitals hold 5.74 electrons, and dxy + dx²−y² − (dxz + dyz)/2 − dz² is −0.06, with z along the axis of Vzz; Mn3's d orbitals hold 5.74 electrons, and dxy + dx²−y² − (dxz + dyz)/2 − dz² is −0.05, with z along the axis of Vzz. These counts move charge from anions to cations, so they compare only between sites with like neighbours, and to about 0.03 electron. A positive imbalance makes Vzz more positive, but uneven p orbitals, which aren't counted, often outweigh it.", "At Ti, Ta1, Ta2 and Ta3, a coarser mesh of k-points may change the gradient by up to a quarter, or by 0.04 × 10²¹ V/m² where it is small.", "The gradients are those of the magnetic state, whose order, uneven filling of the orbitals or slight distortion can give a site a gradient or an asymmetry that the structure's symmetry forbids. Where it makes a site's atoms differ, the largest is given. Vzz runs from −1.09 to −0.76 at Mn3 and from −0.99 to +0.43 at Mn4. An NQR line leaves out the hyperfine field of that order, which would split it.", "Where the asymmetry is near 1, Vzz's sign and axis say little.", "The remaining notes are on the crystal's structure and ground state.", "In its magnetic order, a distortion strains the crystal by up to 1.3% and shifts atoms by up to 0.08 Å, which is averaged out in the structure that is given."]}, "run_times": {"this_property": ["r²SCAN single point with electric field gradients, 2 runs (24 atoms, spin-polarised): 3.4 min (280 k-points) and 8.5 min (540 k-points) on 16 vCPUs (AMD EPYC).", "r²SCAN single point (24 atoms, 280 k-points, spin-polarised): 3.3 min on 16 vCPUs (AMD EPYC).", "Together these used 4.0 vCPU-hours."]}}